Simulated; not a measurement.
{"property": "adsorption energy", "adsorbate": "XeF2", "adsorbate_name": "xenon difluoride", "adsorbate_formula": "F2Xe", "surface": "bare monoclinic HfO₂(-111)", "series": ["Adsorption of fluorinating gases on bare monoclinic HfO₂(-111), changing the gas", "Adsorption of XeF2 on bare oxides, changing the oxide", "Adsorption of XeF2 on monoclinic HfO₂(-111), changing how the surface is ended"], "definition": "The energy of the slab with one adsorbate, less those of the relaxed clean slab and the free adsorbate, so that a negative one means binding. It has no zero-point, thermal or spin–orbit term.", "method": "Plane-wave PAW DFT, with a dipole correction and Gaussian smearing of 0.01 eV, extrapolated to none. r²SCAN+rVV10 relaxed the slabs at a cutoff of 570 eV with the Γ point. rev-vdW-DF2, RPBE-D3, HSE06-D3 and ωB97M-V are self-consistent single points on those structures, at 510 eV (570 for ωB97M-V). D3 is the dftd3 library's, with zero damping for RPBE and Becke–Johnson damping for HSE06. The free adsorbate is in a box, at Γ. The DFT code's cutoffs are the middle of a smooth edge, and its single points have its search for lower electronic states. The slab's runs have no spin, and that with the adsorbate was tested for a magnetic state.", "slab": "The slab was cut from the bulk crystal, with 3 trilayers, of which the lowest is held. Its back is bare and relaxed. Its cell has 72 O and 36 Hf, and one adsorbate on one side, which is 0.76 per nm².", "search": "The learned potential PET-MAD with D3 proposed poses from 80 starts and 24 further moves, and a second search proposed other sites for a product. DFT took a few steps in 11 trials, and went on to relax 5. The search was for the whole molecule, and didn't look for its reactions, whose products may lie much lower. Starts were put in contact, so a barrier may lie between the gas and a structure here.", "known_errors": "Against 25 measured energies of small molecules on bare MgO, TiO₂ and ZnO, r²SCAN+rVV10 passed our check. It missed them by 0.12 eV on average (20% of their mean), always binding too strongly, and changes between like cases by 0.08 eV (23%). The other methods' errors in the energies were 9% in rev-vdW-DF2, 17% in RPBE-D3, 24% in HSE06-D3 and 19% in ωB97M-V. None of those adsorbates had F or Xe, so this case counts as unchecked. In 76 adsorptions of molecules on silicon and, less often, its oxide and nitride, mostly weak ones, the mean differences from our values corrected to CCSD(T) were 8% (0.05 eV) for r²SCAN+rVV10, 10% for rev-vdW-DF2, 12% for ωB97M-V, 15% for RPBE-D3 and 17% for HSE06-D3. In 70 random cases, two searches that were at least as thorough as this one differed by over 0.05 eV in five (by up to 1.2 eV, or about 50%), and in a sixth only one of them found a minimum with the molecule whole. So a lower structure is missed in a few per cent or more. In 25 cases, 1.3 to 2 times the area moved the energy by 0.02 eV on average (1%), and 0.19 at most. In 27 cases on nine crystalline faces, a slab half as thick again moved it by 0.01 eV on average (1%) and 0.08 at most, but on rutile TiO₂(110) the thickness moved it by up to 0.3 eV (12%).", "adsorption_energy_eV": {"r²SCAN+rVV10": -0.98, "rev-vdW-DF2": -0.79, "RPBE-D3": -0.65, "HSE06-D3": -0.94, "ωB97M-V": -1.04}, "agreement": "The 5 functionals agree on the sign. They span 0.39 eV, or 40% of r²SCAN+rVV10's value.", "lower_product_from_another_start": {"about": "So in r²SCAN+rVV10 the whole adsorbate is at best metastable. The barrier to this wasn't calculated and may be high, and other products may lie lower.", "binding": "It is split into Xe (bonded to the surface's Hf) and 2 × F (bonded to the surface's Hf). Within the adsorbate 2 Xe–F bonds opened. Within the slab 2 Hf–O bonds opened and 1 O–O bond formed.", "energy_from_the_same_zero_eV": {"r²SCAN+rVV10": -2.88, "rev-vdW-DF2": -2.36, "RPBE-D3": -2.18, "HSE06-D3": -2.83, "ωB97M-V": -3.06}}, "log10_of_the_desorption_rate_per_s": {"about": "Only an estimate, which takes the binding energy for the barrier. Its prefactor of 1e16 per second is assumed, and could be off by two or three powers of ten. Each 0.1 eV of error in the energy is about another, and r²SCAN+rVV10 mostly binds too strongly, so the true rate is probably higher, and may lie outside the range. A reaction may come first.", "150 °C": {"r²SCAN+rVV10": 4, "range_over_the_functionals": [4, 8]}, "300 °C": {"r²SCAN+rVV10": 7, "range_over_the_functionals": [7, 10]}}, "in_r²SCAN+rVV10": {"geometry": {"about": "A bond here is a distance within 0.4 Å of the sum of two covalent radii, or 0.3 Å with H.", "binding": "1 of its F is bonded to 1 Hf of the surface.", "bonds_to_the_surface": {"adsorbate F (which had bonds to 1 Xe) to surface Hf (which had bonds to 6 O)": {"ang": [2.24], "bond_index_ICOBI": [0.29]}}, "height_of_its_lowest_F_over_the_outermost_O_ang": 0.85, "its_most_changed_bonds_free_and_adsorbed_ang": {"Xe–F": [[1.993, 2.1], [1.993, 1.958]]}, "largest_move_in_the_slab_but_for_H_ang": {"O": 0.26}, "shortest_distance_to_its_periodic_images_ang": 9.23}, "parts_of_the_energy_eV": {"straining_the_slab": 0.22, "straining_the_adsorbate": 0.1, "joining_the_two_in_those_shapes": -1.3}, "rVV10's_term_within_the_whole_eV": -0.27, "bader_charges_e": {"net_on_the_adsorbate's_atoms": 0.0, "at_its_closest_bonds_before_and_after": {"adsorbate F (which had bonds to 1 Xe)": [-0.6, -0.67], "surface Hf (which had bonds to 6 O)": [2.69, 2.73]}}, "dipole_of_the_free_adsorbate_debye": 0.0, "shift_of_the_vacuum_level_on_adsorption_eV": -0.41, "vibrations": {"about": "Harmonic and unscaled. The slab is fixed. Modes against the surface are rough, and those under 100 cm⁻¹ aren't listed.", "free_per_cm": [549, 508, 209, 208], "adsorbed_per_cm": [553, 431, 285, 214, 133, 105], "change_of_zero_point_energy_on_adsorption_eV": 0.02}, "other_relaxed_structures": [{"binding": "1 of its F is bonded to 1 Hf of the surface.", "closest_bonds": ["adsorbate F (which had bonds to 1 Xe) to surface Hf (which had bonds to 6 O), 2.23 Å"], "energy_from_the_same_zero_eV": -0.95}], "structure": {"about": "In Å, from the slab's nearest atom, with z along the outward normal.", "cell_ang": [[11.87, 0.0, 0.0], [-4.945, 11.033, 0.0], [0.0, 0.0, 30.0]], "adsorbate": ["Xe 0.36 -1.65 3.47", "F -0.30 -0.10 2.22", "F 0.97 -3.04 4.71"], "nearest_atoms_of_the_slab": ["Hf 0.00 0.00 0.00", "O -1.99 -0.56 0.17", "O 1.96 -0.45 0.78", "O -1.14 1.78 0.25", "O -1.64 -3.00 1.37", "O 0.42 -1.99 -0.56", "O 1.27 -3.98 0.94", "O 1.20 1.54 -0.75", "Hf -3.15 1.21 0.17", "Hf 2.49 -2.46 0.18"]}}, "orbital_levels_from_the_vacuum_eV": {"about": "A thin slab's edges differ from a thick crystal's, and may be those of either face. An empty level within 1.2 eV of the vacuum is left out.", "r²SCAN+rVV10": {"clean_slab_over_the_whole_zone": {"highest_filled": -6.84, "lowest_empty": -2.36}, "free_adsorbate": {"highest_filled": -8.55, "lowest_empty": -3.85}, "clean_slab_on_the_mesh": {"highest_filled": -6.86, "lowest_empty": -2.3}, "with_the_adsorbate_on_the_mesh": {"highest_filled": -6.45, "lowest_empty": -4.88, "shares_of_those_on_the_adsorbate": [0.0, 0.96]}}, "HSE06": {"clean_slab_over_the_whole_zone": {"highest_filled": -7.52, "lowest_empty": -1.91}, "free_adsorbate": {"highest_filled": -9.5, "lowest_empty": -3.48}, "with_the_adsorbate_on_the_mesh": {"highest_filled": -7.11, "lowest_empty": -4.46, "shares_of_those_on_the_adsorbate": [0.0, 0.96]}}}, "runs_below": "They are those on the slab with its adsorbate, and any that ran out of memory. The references' had like inputs, and are left out with their warnings. The first steps were stopped after six on purpose, which the DFT code can call a failure.", "run_times": ["search for poses with the learned potential PET-MAD-S 1.6.0 and D3 (111 atoms): 960 s on 16 vCPUs (AMD EPYC).", "r²SCAN+rVV10 first steps from several poses in the DFT code, 3 runs (111 atoms): 517 to 829 s each on 8 vCPUs (AMD EPYC).", "r²SCAN+rVV10 relaxation, 3 runs (111 atoms): 138 to 290 s each on 8 vCPUs (AMD EPYC).", "relaxations with a learned potential, and not DFT (111 atoms): 24 s on one shared H100.", "r²SCAN+rVV10 forces at displaced structures, for vibrations, in the DFT code (111 atoms): 1,093 s on 8 vCPUs (AMD EPYC).", "run in the DFT code that needed more memory, 3 runs: 201 to 326 s each on 8 vCPUs (AMD EPYC).", "r²SCAN+rVV10 single point, 3 runs (111 atoms): 130 to 201 s each on 16 vCPUs (AMD EPYC).", "rev-vdW-DF2 and RPBE single points, 2 runs (111 atoms): 60 to 61 s each on 8 vCPUs (AMD EPYC).", "HSE06 single point, 2 runs (111 atoms): 16 to 19 s each on one H200.", "ωB97M-V single point, 2 runs (111 atoms): 29 to 35 s each on one H200."]}